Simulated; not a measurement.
{"formula": "Cr2S3", "space_group": "R-3m", "property": "refractive index and optical absorption", "method": {"name": "r²SCAN+rVV10 by independent particles, moved to HSE06's gap, without excitons, local fields, phonons or spin–orbit coupling", "program": "dft", "known_error": "We have no test on magnets, and in our tests on 54 other crystals with direct gaps over 1.2 eV, it missed the refractive index measured below the gap by 3% on average."}, "notes": ["In a magnet one shift for all transitions is crude, and those within an ion's own shell, which colour many such crystals, are missing. Local fields would lower the index and the absorption most for light polarised perpendicular to its layers. In our tests on four layered semiconductors, that index less the one within the layers was 0.2 to 0.6 too high, so a large birefringence may be half the real one, and a small one many times too small or of the wrong sign.", "HSE06 can open a false gap in a magnetic chalcogenide, pnictide or intermetallic compound of V, Cr, Fe, Co or Ni that is really a metal, or make a real gap far too wide: in one of our tests three times the measured one.", "The onsets share the error of HSE06's gap. In our tests on 44 magnetic insulators of 3d metals, HSE06 missed the measured gap, mostly an edge of absorption, by 0.7 eV on average, and was usually too wide.", "The remaining notes are on the crystal's structure and ground state.", "Without a U, the gap in r²SCAN+rVV10 of a compound with moments on an open d shell can be several times too narrow.", "r²SCAN+rVV10 can choose the wrong magnetic order, or give one to a crystal that really has none."], "caution": "The crystal's structure or ground state is in some doubt; see the notes after the results.", "values": {"refractive_index_at_long_wavelengths": 2.97, "electronic_permittivity": 8.82, "refractive_index_at_589_nm": 3.5, "refractive_index_at_589_nm_by_polarisation": {"across c": 3.61, "along c": 3.26}, "birefringence_at_long_wavelengths": 0.294, "birefringence_at_589_nm": 0.346, "abbe_number": null, "onset_of_direct_absorption_at_1_per_μm_eV": 2.38, "onset_above_band_gap_eV": 0.26, "onset_of_direct_absorption_at_10_per_μm_eV": 2.52, "direct_absorption_at_589_nm_per_μm": 0, "efficiency_of_an_ideal_solar_cell_0.5_μm_thick_by_direct_absorption_percent": 12.9}, "structure": {"cell": {"a": 3.425, "c": 27.73}, "sites": [["Cr", "6c", 0, 0, 0.2767], ["S", "3a", 0, 0, 0], ["S", "6c", 0, 0, 0.4344]], "relaxed_in": "r²SCAN+rVV10", "starting_structure": "a calculated one from the Open Quantum Materials Database"}, "ground_state": {"method": "r²SCAN+rVV10", "program": "dft", "energy_above_hull_meV_per_atom": 105, "magnetic_order": "antiferromagnetic"}, "notes_on_the_results": {"notes": ["Every transition is moved up by 0.93 eV, which makes the least direct gap 2.38 eV, as in HSE06. The band gap in HSE06 is 2.12 eV, and without phonons nothing is absorbed between the two.", "The transition across r²SCAN+rVV10's least direct gap is weak: its Kane energy 2|p|²/m is 0.34 eV, as a mean over polarisations (0.23 across c and 0.55 along c). The first transition at that point whose mean Kane energy is 1 eV or more lies 2.03 eV higher.", "Up to 9 eV, the mean ε₂, smoothed by 0.1 eV, has peaks of 16 at 3.2 eV, 9.3 at 4.7 eV, 9.6 at 5.4 eV and 5.4 at 7.4 eV.", "The mean index rises by 0.7579 from 656 to 486 nm, for an Abbe number of 3.3, which doesn't count, since the crystal absorbs at or near those wavelengths.", "Sunlight (AM1.5G) offers 12.1 mA/cm² above the band gap of 2.12 eV, of which a film 500 nm thick on a mirror, with no reflection at its front, absorbs 7.8 by direct transitions. With only the radiative loss of a perfect absorber with that gap, a film's efficiency would be 12.9%.", "The remaining notes are on the crystal's structure and ground state.", "The crystal lies 105 meV per atom above another structure of this formula, a measured one (COD 9007441) in space group R-3."]}, "run_times": {"this_property": ["HSE06 single point with band energies (10 atoms, 49 k-points, bands at 5 k-points, spin-polarised): 28 s on 16 vCPUs (Intel Xeon).", "r²SCAN+rVV10 single point with independent-particle optics (10 atoms, 256 k-points, 104 bands, k·p interpolation between the k-points, spin-polarised): 41 s on 16 vCPUs (Intel Xeon).", "r²SCAN+rVV10 single point with independent-particle optics (10 atoms, 256 k-points, 1 k-point for the optics, 35 empty bands, spin-polarised): 22 s on 16 vCPUs (Intel Xeon).", "Together these used 24 vCPU-minutes."]}}